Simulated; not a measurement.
{"formula": "Ba2CdAs2", "space_group": "Cmc2_1", "property": "spontaneous polarisation and its reversal", "method": {"name": "r²SCAN+rVV10, by the Berry phase along a path from a relaxed non-polar structure, at 0 K", "program": "The DFT code, with our own scripts for that structure, the path, the branch and the barrier", "known_error": "No measurement tests this route's polarisation, but those of 22 ferroelectric phases were typically 28% from the measured ones in our tests."}, "notes": ["The polarisation by this route is the change from the reference, a non-polar structure halfway to the reversed crystal, on the one branch that the Berry phase follows over 10 points of a path from there to the crystal, which are interpolated and not relaxed. It is the charge that this route carries, and one that moves other atoms, or turns whole molecules, can give another size or the opposite sign.", "The reference was relaxed with its symmetry held, and is given with its own axes, origin and order of sites.", "The shifts of the crystal's sites run from the reference to the crystal, and are measured from the mean of the As atoms.", "The reference is the top of the path. Another route could be easier.", "The ideal field comes from the path's steepest slope of the energy against the polarisation, with the whole crystal turning over at once. Real crystals switch at far lower fields, by moving the walls between domains, if they don't break down first.", "Of six far references that were found, DFT was given only the two that a learned potential, PET-OMat, chose after relaxing each itself. No value here is the potential's.", "References were sought only in the crystal's primitive cell. An antipolar order that needs a larger cell wasn't tried, and could lie far lower, even below the crystal.", "The search can miss a real ferroelectric, as in our tests it did NaNO₂, which reverses by turning its groups."], "caution": "Some of these results are doubtful; see the notes after them.", "values": {"spontaneous_polarisation_μC_per_cm2": null, "switching_barrier_upper_bound_meV_per_atom": 90.8, "polar_well_depth_upper_bound_meV_per_atom": 90.8, "ideal_switching_field_upper_bound_MV_per_cm": 70.2, "polarisation_by_this_route_μC_per_cm2": 10.0, "its_components_along_the_axes_μC_per_cm2": {"c": -10.0}, "quanta_between_branches_μC_per_cm2": {"c": 40.1}, "shifts_along_the_polarisation_Å": {"Ba1": 0.11, "Ba2": -0.57, "Cd": 0.93, "As1": 0.29, "As2": -0.29}, "reference_band_gap_eV": 0.37, "reference_energy_above_the_crystal_meV_per_atom": 90.8, "reference_structure": {"space_group": "Cmcm", "cell": {"a": 4.712, "b": 17.593, "c": 7.911}, "sites": [["Ba", "4a", 0, 0, 0], ["Ba", "4c", 0, 0.2007, 0.25], ["Cd", "4c", 0, 0.4062, 0.25], ["As", "4c", 0, 0.5639, 0.25], ["As", "4c", 0, 0.8321, 0.25]]}}, "structure": {"cell": {"a": 4.596, "b": 17.388, "c": 8.071}, "sites": [["Ba", "4a", 0, 0.0388, 0], ["Ba", "4a", 0, 0.204, 0.335], ["Cd", "4a", 0, 0.406, 0.1481], ["As", "4a", 0, 0.1715, 0.7277], ["As", "4a", 0, 0.4403, 0.8001]], "relaxed_in": "r²SCAN+rVV10", "starting_structure": "a measured one from the Crystallography Open Database"}, "ground_state": {"method": "r²SCAN+rVV10", "program": "dft", "energy_above_hull_meV_per_atom": 0, "magnetic_order": "none"}, "notes_on_the_results": {"notes": ["The polarisation is given as this route's and not as the crystal's, since only long routes were found, and those can differ widely in the charge that they carry.", "The path has a gap at every point that was calculated.", "Another reference, in space group P2_1/c, lies 159 meV per atom above the crystal. Its unrelaxed path's barrier is 188 meV per atom. It gives the same polarisation.", "The search found only far references, which take a large shear, or a shift of over 1.2 Å for some atom or 0.56 Å as a root mean square. A real crystal may well not switch by so long a route.", "The remaining notes are on the crystal's structure and ground state.", "Learned potentials relaxed some other structures of this formula and put them higher, and DFT didn't calculate them, so one may still be lower.", "At its size, the gap in r²SCAN+rVV10 is typically 20 to 40% too narrow, by our tests, and can be under half the real one."]}, "run_times": {"this_property": ["The learned potential PET-OMat, screening of polarisation-switching paths (10 atoms, 6 paths): 20 s on 4 vCPUs (AMD EPYC).", "r²SCAN+rVV10 relaxation, 4 runs (10 atoms): from 6 s (60 k-points, 4 steps) to 19 s (60 k-points, 6 steps) on 16 vCPUs, summing to 41 s.", "r²SCAN+rVV10 single point (10 atoms, 144 k-points): 11 s on 4 vCPUs (AMD EPYC).", "r²SCAN+rVV10 single point with band energies, 3 runs (10 atoms): from 4 s (36 k-points, bands at 31 k-points) to 8 s (80 k-points, bands at 102 k-points) on 16 vCPUs (AMD EPYC), summing to 18 s.", "r²SCAN+rVV10 single point with band energies, 2 runs (10 atoms, bands at 11 k-points): 9 s (36 k-points) and 10 s (80 k-points) on 4 vCPUs (AMD EPYC).", "r²SCAN+rVV10 single point with Berry-phase polarisation, 10 runs (10 atoms, 144 k-points): 14 to 18 s each on 4 vCPUs (AMD EPYC), summing to 2.6 min.", "r²SCAN+rVV10 single point with Berry-phase polarisation, 10 runs (10 atoms, 144 k-points): 7 to 28 s each on 16 vCPUs, summing to 1.9 min.", "Together these used 60 vCPU-minutes."]}}